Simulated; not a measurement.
{"material": "amorphous C₅₈H₃₇Si₅ at 2.459 g/cm³", "family": "covalent amorphous films", "design": {"base": "C", "second": "Si", "second_percent": 5, "third": "H", "third_percent": 37, "fourth": null, "fourth_percent": 0, "packing": 98}, "nominal_atomic_percent": {"C": 58.0, "H": 37.0, "Si": 5.0}, "method": "One cell of this glass, which learned potentials quenched from the melt and DFT then relaxed. One cell's values scatter about the glass's. Springs hindered gas molecules from forming while it was hot, and where there is Si they also hinder any O from bonding to C or H. The density is an input. So fast a quench leaves far more dangling bonds than a real film has, and the composition may really crystallise or unmix. VASP then calculated the cells in r²SCAN+rVV10 at one k-point, without spin. A cell counts as relaxed if no force is over 0.15 eV/Å. A learned potential proposes how the ions follow a strain or a field, and directions in which it slides are pinned. That can leave one cell's modulus a fifth too high. The moduli are Voigt's averages, an upper bound. Neighbours are counted within 0.4 Å of the sum of their covalent radii but not across four-membered rings, and their means are over the atoms other than hydrogen. The mean bond length averages each kind of bond's median, and leaves out bonds to hydrogen. The formation energy is from the elements' crystals and molecules, whose runs had their own cutoff and k-meshes, with no correction. The electrons' responses are plain r²SCAN's. The spectrum is of independent electrons on a finer mesh, with the empty bands raised by HSE06's shift. The index is at 633 nm, from ε∞ in a finite field, with that spectrum's dispersion. A defect's absorption can pull a cell's index below √ε∞.", "check_against_measurements": {"summary": "Against measurements on deposited films, at their measured densities, this method's mean error, and its root-mean-square error in a change, were: Young's modulus 15% high and 31% (9 cases, and 4 with no value); index 31% high and 76% (10 cases, and 7 with no value); dielectric constant κ 4% low and 23% (13 cases, and 1 with no value). Over amorphous materials of all sorts, they were 1% high and 2% for 50 bond lengths, and 1% high and 13% for 53 coordination numbers. The index did no better than predicting no change. No formation energy or thermal conductivity was compared.", "properties": {"Young's modulus": {"bar": "missed, with an error in a change of 31%, against a bar of 22% and 143% for predicting no change", "least_change_taken_as_resolved": "37%"}, "dielectric constant κ": {"bar": "missed, with an error in a change of 23%, against a bar of 15% and 40% for predicting no change", "least_change_taken_as_resolved": "27%"}, "mean bond length": {"bar": "missed, with an error in a change of 2.7% among films, against a bar of 2% and 22% for predicting no change", "least_change_taken_as_resolved": "4%"}, "mean coordination number": {"bar": "missed, with an error in a change of 13% (15% among films), against a bar of 10% and 69% for predicting no change", "least_change_taken_as_resolved": "17%"}}, "failed": {"refractive index": "an error in a change of 76%, against a bar of 3.5% and 18% for predicting no change"}}, "atoms_in_the_cell": {"C": 78, "H": 50, "Si": 7}, "density_g_per_cm3": 2.459, "youngs_modulus_gpa": 269.244, "mean_coordination": 3.706, "mean_bond_length_angstrom": 1.58, "formation_energy_ev_per_atom": 0.295, "pressure_gpa": 20.536, "bulk_modulus_gpa": 204.736, "shear_modulus_gpa": 105.106, "hse06_gap_between_levels_at_gamma_ev": 0.311, "failures": ["It gave no response to a field. Its gap in r²SCAN is under 0.25 eV, which is too narrow for a finite field."], "structure_from_the_learned_potential": {"cubic_cell_side_angstrom": 9.281, "positions_angstrom": {"C": [[6.9, 4.237, 8.051], [3.396, 8.052, 8.073], [0.287, 4.265, 3.13], [5.278, 3.746, 1.642], [2.798, 7.655, 5.62], [5.751, 1.403, 7.596], [0.391, 3.998, 0.473], [2.565, 4.753, 2.392], [8.376, 8.762, 5.573], [6.058, 8.043, 5.608], [1.485, 6.432, 3.816], [6.38, 1.701, 3.36], [2.545, 3.886, 5.199], [4.424, 2.718, 4.261], [2.794, 6.903, 4.322], [7.983, 4.286, 7.073], [6.027, 5.851, 2.581], [1.106, 3.804, 5.558], [6.107, 6.405, 1.213], [0.875, 2.805, 1.201], [7.178, 1.607, 2.114], [7.03, 8.363, 7.784], [4.968, 1.473, 0.717], [8.693, 8.696, 0.401], [1.09, 4.758, 6.738], [2.991, 2.857, 4.296], [6.952, 2.628, 4.436], [3.947, 5.166, 7.89], [0.909, 2.447, 6.11], [9.122, 5.146, 7.337], [5.314, 6.898, 3.507], [6.894, 7.596, 1.268], [0.472, 2.911, 2.545], [2.548, 7.091, 8.853], [7.321, 5.288, 3.009], [8.405, 0.801, 6.317], [9.011, 6.236, 8.201], [3.905, 7.465, 6.776], [8.336, 7.423, 0.986], [4.509, 2.52, 1.73], [4.064, 0.302, 0.752], [8.404, 4.86, 2.349], [9.064, 1.869, 5.635], [0.478, 1.672, 8.287], [5.591, 9.131, 7.723], [3.152, 5.757, 9.016], [4.951, 8.502, 6.479], [2.594, 0.94, 7.007], [1.447, 5.211, 3.019], [4.99, 4.847, 2.346], [0.427, 8.282, 5.056], [6.259, 8.678, 1.793], [3.749, 5.375, 2.719], [5.902, 6.753, 4.893], [5.383, 8.319, 2.931], [8.489, 2.574, 4.498], [9.238, 3.96, 4.556], [8.827, 4.961, 0.965], [0.028, 0.401, 1.281], [4.837, 1.872, 3.1], [2.618, 9.275, 7.964], [8.451, 0.899, 2.441], [4.649, 6.171, 7.023], [0.844, 1.45, 0.495], [8.648, 6.171, 0.231], [4.913, 2.087, 8.615], [3.869, 6.477, 3.554], [8.188, 9.031, 8.441], [9.24, 1.845, 3.318], [7.365, 7.931, 6.357], [1.573, 1.886, 7.223], [6.357, 0.808, 1.167], [1.37, 7.777, 6.113], [4.605, 8.605, 8.882], [0.362, 7.173, 4.092], [8.811, 0.712, 7.713], [5.236, 5.651, 5.729], [2.162, 7.712, 0.898]], "H": [[3.777, 5.77, 0.608], [2.834, 4.886, 4.927], [7.332, 1.065, 6.277], [7.165, 3.657, 8.928], [2.556, 2.898, 3.305], [9.247, 7.227, 7.857], [6.594, 5.23, 8.333], [6.263, 3.698, 1.219], [8.815, 7.349, 1.966], [7.526, 4.641, 6.144], [2.324, 5.124, 9.281], [5.168, 3.117, 8.714], [6.07, 3.773, 7.548], [7.863, 9.011, 4.633], [6.683, 3.646, 4.204], [7.678, 6.891, 6.379], [8.636, 4.763, 4.941], [4.857, 3.703, 4.105], [7.364, 5.115, 4.06], [6.503, 5.654, 0.557], [9.205, 2.616, 8.304], [1.787, 5.565, 6.572], [4.453, 5.192, 5.156], [1.281, 7.246, 1.303], [6.814, 7.452, 8.331], [5.495, 6.51, 7.624], [5.125, 7.777, 0.019], [5.096, 6.628, 0.924], [4.694, 4.569, 8.377], [1.293, 8.4, 6.994], [5.933, 4.849, 5.929], [2.896, 3.306, 9.136], [1.644, 4.165, 7.49], [3.071, 3.641, 6.121], [0.846, 4.194, 8.813], [8.196, 9.269, 2.978], [6.936, 6.487, 4.725], [6.783, 1.664, 7.842], [1.636, 6.977, 8.291], [0.962, 6.823, 6.365], [8.686, 6.904, 3.675], [8.274, 3.275, 6.831], [6.918, 0.692, 0.261], [2.571, 1.918, 4.675], [3.37, 4.469, 7.316], [2.442, 0.2, 3.004], [7.451, 2.586, 1.713], [2.947, 7.497, 1.628], [3.882, 2.069, 8.301], [0.733, 9.095, 1.896]], "Si": [[3.538, 0.193, 5.529], [2.769, 3.271, 1.307], [5.583, 2.019, 5.714], [1.279, 0.647, 4.415], [2.255, 0.244, 0.411], [3.966, 0.162, 2.642], [5.83, 0.161, 4.391]]}}, "structure_relaxed_by_dft": {"cubic_cell_side_angstrom": 9.281, "positions_angstrom": {"C": [[6.903, 4.185, 8.0], [3.393, 8.073, 8.041], [0.283, 4.277, 3.125], [5.262, 3.733, 1.63], [2.782, 7.632, 5.616], [5.747, 1.413, 7.591], [0.428, 3.995, 0.472], [2.573, 4.729, 2.416], [8.413, 8.786, 5.542], [6.081, 8.015, 5.601], [1.475, 6.408, 3.798], [6.406, 1.737, 3.362], [2.532, 3.969, 5.213], [4.412, 2.697, 4.34], [2.772, 6.895, 4.302], [7.9, 4.434, 6.951], [6.017, 5.85, 2.562], [1.091, 3.912, 5.59], [6.128, 6.393, 1.186], [0.918, 2.812, 1.203], [7.178, 1.647, 2.098], [7.04, 8.381, 7.763], [4.973, 1.45, 0.757], [8.675, 8.721, 0.415], [0.962, 4.935, 6.656], [2.956, 2.821, 4.429], [6.987, 2.624, 4.476], [3.963, 5.181, 7.947], [0.889, 2.586, 6.195], [9.115, 5.182, 7.308], [5.318, 6.889, 3.512], [6.905, 7.601, 1.28], [0.472, 2.917, 2.545], [2.513, 7.133, 8.812], [7.312, 5.286, 2.975], [8.499, 0.803, 6.307], [8.97, 6.283, 8.225], [3.901, 7.463, 6.759], [8.349, 7.448, 1.02], [4.511, 2.484, 1.778], [4.065, 0.289, 0.759], [8.401, 4.854, 2.327], [9.153, 1.91, 5.675], [0.482, 1.692, 8.317], [5.588, 9.133, 7.695], [3.1, 5.793, 9.019], [4.965, 8.487, 6.435], [2.594, 0.959, 6.969], [1.45, 5.201, 3.013], [4.988, 4.837, 2.336], [0.43, 8.241, 4.994], [6.265, 8.679, 1.824], [3.751, 5.375, 2.717], [5.911, 6.717, 4.899], [5.416, 8.317, 2.979], [8.538, 2.57, 4.515], [9.229, 3.972, 4.547], [8.846, 4.945, 0.955], [0.009, 0.435, 1.288], [4.85, 1.883, 3.147], [2.619, 0.044, 7.924], [8.439, 0.926, 2.428], [4.654, 6.166, 7.038], [0.846, 1.459, 0.507], [8.691, 6.198, 0.24], [4.949, 2.09, 8.657], [3.865, 6.489, 3.531], [8.207, 9.038, 8.423], [9.23, 1.873, 3.304], [7.391, 7.95, 6.336], [1.644, 2.095, 7.336], [6.357, 0.809, 1.193], [1.351, 7.754, 6.085], [4.598, 8.598, 8.853], [0.322, 7.123, 4.084], [8.885, 0.682, 7.711], [5.194, 5.634, 5.729], [2.107, 7.747, 0.854]], "H": [[3.672, 5.829, 0.651], [2.805, 4.934, 4.835], [7.44, 1.094, 6.283], [7.257, 3.504, 8.77], [2.48, 2.776, 3.445], [9.086, 7.263, 7.799], [6.564, 5.105, 8.443], [6.256, 3.666, 1.22], [8.851, 7.386, 1.991], [7.404, 5.008, 6.17], [2.26, 5.158, 9.25], [5.254, 3.108, 8.787], [6.058, 3.742, 7.493], [7.883, 9.055, 4.609], [6.709, 3.653, 4.298], [7.736, 6.922, 6.37], [8.576, 4.745, 4.908], [4.822, 3.697, 4.187], [7.354, 5.09, 4.026], [6.611, 5.639, 0.589], [9.13, 2.595, 8.314], [1.874, 5.435, 6.935], [4.368, 5.259, 5.154], [1.204, 7.291, 1.225], [6.829, 7.46, 8.301], [5.52, 6.504, 7.616], [5.101, 7.755, 9.269], [5.124, 6.542, 0.812], [4.721, 4.636, 8.484], [1.232, 8.398, 6.941], [5.821, 4.763, 5.891], [3.033, 3.449, 9.238], [2.196, 2.925, 7.786], [3.079, 3.84, 6.142], [0.859, 4.163, 8.787], [8.163, 0.011, 2.959], [6.939, 6.418, 4.744], [6.793, 1.652, 7.823], [1.611, 7.034, 8.224], [0.946, 6.784, 6.307], [8.65, 6.865, 3.648], [8.149, 3.481, 6.518], [6.886, 0.675, 0.269], [2.535, 1.977, 4.956], [3.421, 4.42, 7.408], [2.232, 0.206, 2.747], [7.464, 2.609, 1.658], [2.867, 7.51, 1.607], [3.913, 2.122, 8.358], [0.708, 9.125, 1.91]], "Si": [[3.412, 0.141, 5.446], [2.796, 3.251, 1.367], [5.604, 1.955, 5.707], [1.36, 0.501, 4.16], [2.272, 0.265, 0.396], [3.947, 0.132, 2.742], [5.982, 0.167, 4.365]]}}, "run_times": ["melt and quenches on learned NEPs in LAMMPS, and an anneal on PET-MAD-S 1.6, 6 runs (134 to 136 atoms): 8,979 to 10,119 s each on 4 vCPUs (AMD EPYC).", "r²SCAN+rVV10 relaxation in VASP, 6 runs (134 to 136 atoms): 430 to 1,567 s each on 16 vCPUs (AMD EPYC, Intel Xeon).", "r²SCAN response to a field in VASP (135 atoms): 925 s on 16 vCPUs (Intel Xeon).", "r²SCAN+rVV10 force constants in VASP (135 atoms): 558 s on 16 vCPUs (Intel Xeon).", "r²SCAN+rVV10 elastic constants in VASP, 6 runs (134 to 136 atoms): 525 to 1,120 s each on 16 vCPUs (AMD EPYC, Intel Xeon).", "HSE06 levels in VASP, 4 runs (134 to 136 atoms): 105 to 432 s each on 16 vCPUs (AMD EPYC, Intel Xeon).", "r²SCAN optical spectrum in VASP, 4 runs (134 to 136 atoms): 303 to 414 s each on 16 vCPUs (AMD EPYC, Intel Xeon).", "r²SCAN response to a field in VASP, with no result, 3 runs: 42 to 67 s each on 16 vCPUs (AMD EPYC, Intel Xeon)."]}